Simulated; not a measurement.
{"formula": "Fe3B", "space_group": "Pnma", "property": "phonon spectrum", "method": {"name": "harmonic phonons by finite displacements in r²SCAN", "program": "The DFT code for the forces and phonopy 4.13 for the interpolation, with our own scripts for the force constants and sums", "known_error": "In our tests on crystals that r²SCAN makes magnetic metals, the highest optical frequency at Γ, without any longitudinal shift, was typically 4% from the measured one and at worst 19% (12 crystals), but it gave a stable ferromagnet (hcp Co) a large imaginary mode in two programs."}, "notes": ["The force constants are from frozen waves at 12 distinct wavevectors, on a superlattice that is at least 10 Å across.", "The k-mesh stands for a supercell 42 Å across, and not the 48 or more that we aim at in a metal, to keep within our limits on one calculation's memory and time.", "The electrons are smeared by 0.15 eV, which weakens any anomaly that comes from the Fermi surface.", "The sums over the modes are given whether or not the crystal survives to each temperature, and leave out anharmonicity, thermal expansion, the electrons' part and the spins' part.", "The k-points can move a metal's low modes far: in our tests a denser mesh raised one by half in one metal, and made a large imaginary one real in another.", "An instability that the Fermi surface causes between the calculated wavevectors could be missed, as could a weak one to a uniform strain.", "The Debye temperature is that of a Debye spectrum with the same mean frequency, and can lie far from the usual one, which rests on the sound waves.", "The dispersion's lines are in the reciprocal axes of the conventional cell, and run from Γ up to the wave that doubles the primitive cell. A point with * is interpolated, which is least sure for the lowest branches, and can make a real mode imaginary.", "Wavevectors q are in the reciprocal axes of the conventional cell.", "The remaining notes are on the crystal's structure and ground state.", "r²SCAN puts the magnetic metals Cr, Fe and Co too low in energy beside many of their compounds, so one that has been made can seem unstable, most of all where that element is among its competing phases.", "r²SCAN can give a metal moments that are too large, or that the real one lacks, and can choose the wrong order."], "values": {"has_imaginary_modes": false, "highest_frequency_cm-1": 621, "optical_frequencies_at_gamma_cm-1": [117, 138, 143, 152, 171, 179, 180, 195, 196, 199, 202, 207, 214, 218, 229, 230, 232, 235, 242, 246, 248, 252, 262, 266, 276, 282, 285, 292, 296, 296, 300, 303, 341, 454, 472, 473, 473, 494, 524, 538, 543, 608, 613, 620, 621], "frequencies_at_zone_boundary_cm-1": {"q = (0, 1/2, 0)": [87, 87, 110, 110, 148, 148, 158, 158, 162, 162, 185, 185, 195, 195, 210, 210, 219, 219, 226, 226, 234, 234, 256, 256, 269, 269, 275, 275, 276, 276, 294, 294, 296, 296, 323, 323, 464, 464, 474, 474, 509, 509, 540, 540, 611, 611, 621, 621], "q = (0, 0, 1/2)": [100, 100, 127, 127, 148, 148, 162, 162, 185, 185, 187, 187, 210, 210, 217, 217, 218, 218, 228, 228, 230, 230, 241, 241, 257, 257, 282, 282, 285, 285, 293, 293, 296, 296, 322, 322, 456, 456, 474, 474, 503, 503, 543, 543, 616, 616, 617, 617], "q = (1/2, 0, 0)": [104, 104, 133, 133, 136, 136, 159, 159, 172, 172, 177, 177, 206, 206, 209, 209, 213, 213, 220, 220, 223, 223, 258, 258, 258, 258, 266, 266, 286, 286, 293, 293, 300, 300, 326, 326, 462, 462, 475, 475, 515, 515, 536, 536, 613, 613, 617, 617], "q = (0, 1/2, 1/2)": [112, 112, 131, 131, 151, 151, 172, 172, 176, 176, 187, 187, 188, 188, 203, 203, 225, 225, 228, 228, 245, 245, 249, 249, 266, 266, 273, 273, 276, 276, 278, 278, 308, 308, 316, 316, 458, 458, 472, 472, 504, 504, 542, 542, 616, 616, 617, 617], "q = (1/2, 0, 1/2)": [112, 112, 148, 148, 157, 157, 170, 170, 177, 177, 178, 178, 191, 191, 196, 196, 219, 219, 227, 227, 242, 242, 250, 250, 264, 264, 271, 271, 275, 275, 303, 303, 309, 309, 312, 312, 458, 458, 471, 471, 514, 514, 534, 534, 613, 613, 618, 618], "q = (1/2, 1/2, 0)": [112, 112, 112, 112, 135, 135, 135, 135, 189, 189, 189, 189, 211, 211, 211, 211, 221, 221, 221, 221, 241, 241, 241, 241, 260, 260, 260, 260, 294, 294, 294, 294, 304, 304, 304, 304, 470, 470, 470, 470, 527, 527, 527, 527, 614, 614, 614, 614], "q = (1/2, 1/2, 1/2)": [137, 137, 137, 137, 164, 164, 164, 164, 177, 177, 177, 177, 193, 193, 193, 193, 215, 215, 215, 215, 249, 249, 249, 249, 267, 267, 267, 267, 290, 290, 290, 290, 307, 307, 307, 307, 466, 466, 466, 466, 526, 526, 526, 526, 616, 616, 616, 616]}, "dispersion_cm-1": {"(ζ, 0, 0)": {"ζ = 0": [0, 0, 0, 117, 138, 143, 152, 171, 179, 180, 195, 196, 199, 202, 207, 214, 218, 229, 230, 232, 235, 242, 246, 248, 252, 262, 266, 276, 282, 285, 292, 296, 296, 300, 303, 341, 454, 472, 473, 473, 494, 524, 538, 543, 608, 613, 620, 621], "ζ = 1/4*": [56, 72, 96, 120, 138, 144, 156, 164, 171, 171, 185, 200, 200, 202, 208, 211, 222, 223, 224, 227, 234, 235, 237, 246, 256, 264, 273, 276, 281, 284, 291, 294, 296, 306, 307, 338, 456, 469, 473, 475, 500, 528, 531, 542, 609, 614, 618, 620], "ζ = 1/2": [104, 104, 133, 133, 136, 136, 159, 159, 172, 172, 177, 177, 206, 206, 209, 209, 213, 213, 220, 220, 223, 223, 258, 258, 258, 258, 266, 266, 286, 286, 293, 293, 300, 300, 326, 326, 462, 462, 475, 475, 515, 515, 536, 536, 613, 613, 617, 617]}, "(0, ζ, 0)": {"ζ = 0": [0, 0, 0, 117, 138, 143, 152, 171, 179, 180, 195, 196, 199, 202, 207, 214, 218, 229, 230, 232, 235, 242, 246, 248, 252, 262, 266, 276, 282, 285, 292, 296, 296, 300, 303, 341, 454, 472, 473, 473, 494, 524, 538, 543, 608, 613, 620, 621], "ζ = 1/4*": [45, 58, 83, 122, 133, 140, 154, 169, 173, 176, 191, 193, 194, 196, 209, 212, 221, 222, 227, 232, 232, 244, 249, 253, 254, 270, 270, 271, 283, 284, 289, 292, 299, 300, 306, 336, 457, 470, 473, 474, 498, 519, 538, 542, 609, 613, 621, 621], "ζ = 1/2": [87, 87, 110, 110, 148, 148, 158, 158, 162, 162, 185, 185, 195, 195, 210, 210, 219, 219, 226, 226, 234, 234, 256, 256, 269, 269, 275, 275, 276, 276, 294, 294, 296, 296, 323, 323, 464, 464, 474, 474, 509, 509, 540, 540, 611, 611, 621, 621]}, "(0, 0, ζ)": {"ζ = 0": [0, 0, 0, 117, 138, 143, 152, 171, 179, 180, 195, 196, 199, 202, 207, 214, 218, 229, 230, 232, 235, 242, 246, 248, 252, 262, 266, 276, 282, 285, 292, 296, 296, 300, 303, 341, 454, 472, 473, 473, 494, 524, 538, 543, 608, 613, 620, 621], "ζ = 1/4": [63, 71, 122, 124, 129, 154, 155, 161, 178, 182, 190, 194, 200, 205, 206, 214, 214, 222, 223, 229, 239, 243, 248, 251, 251, 264, 266, 275, 278, 285, 290, 294, 298, 302, 318, 333, 453, 464, 471, 477, 495, 515, 542, 543, 612, 614, 620, 620], "ζ = 1/2": [100, 100, 127, 127, 148, 148, 162, 162, 185, 185, 187, 187, 210, 210, 217, 217, 218, 218, 228, 228, 230, 230, 241, 241, 257, 257, 282, 282, 285, 285, 293, 293, 296, 296, 322, 322, 456, 456, 474, 474, 503, 503, 543, 543, 616, 616, 617, 617]}}, "density_of_states": {"bin_width_cm-1": 40, "percent_of_modes": [0, 1, 4, 9, 14, 17, 15, 14, 2, 0, 0, 8, 3, 5, 0, 8]}, "mean_frequency_cm-1": 299, "mean_frequency_by_element_cm-1": {"Fe": 230, "B": 507}, "debye_temperature_of_the_mean_frequency_K": 573, "widest_gap_cm-1": 112, "branch_groups": [{"branches": 36, "range_cm-1": [0, 341], "kinetic_energy_percent": {"Fe": 97}}, {"branches": 4, "range_cm-1": [453, 477], "kinetic_energy_percent": {"B": 89, "Fe": 11}}, {"branches": 4, "range_cm-1": [494, 543], "kinetic_energy_percent": {"B": 89, "Fe": 11}}, {"branches": 4, "range_cm-1": [608, 621], "kinetic_energy_percent": {"B": 93}}], "zero_point_energy_meV_per_atom": 55.6, "vibrational_free_energy_meV_per_atom": {"50 K": 55, "100 K": 54, "200 K": 45, "298 K": 27, "600 K": -66, "1000 K": -247}, "vibrational_entropy_J_per_K_mol_atoms": {"50 K": 0.7, "100 K": 4.5, "200 K": 13.7, "298 K": 21.3, "600 K": 36.9, "1000 K": 49.3}, "isochoric_heat_capacity_J_per_K_mol_atoms": {"50 K": 2.3, "100 K": 9.1, "200 K": 17.2, "298 K": 20.6, "600 K": 23.7, "1000 K": 24.5}, "isochoric_specific_heat_at_298_K_J_per_g_K": 0.463, "mean_on_site_force_constant_N_per_m": {"Fe": 195, "B": 171}, "rms_displacement_along_one_axis_at_298_K_Å": {"Fe": 0.064, "B": 0.073}, "rms_displacement_along_one_axis_at_0_K_Å": {"Fe": 0.039, "B": 0.058}, "rms_displacement_by_axis_at_298_K_Å": {"Fe": {"a": 0.062, "b": 0.064, "c": 0.065}, "B": {"a": 0.068, "b": 0.074, "c": 0.077}}}, "structure": {"cell": {"a": 5.491, "b": 6.702, "c": 4.322}, "sites": [["Fe", "4c", 0.0196, 0.25, 0.1088], ["Fe", "8d", 0.1761, 0.0552, 0.6459], ["B", "4c", 0.386, 0.25, 0.9209]], "relaxed_in": "r²SCAN", "starting_structure": "a calculated one from the Materials Project"}, "ground_state": {"method": "r²SCAN", "program": "dft", "energy_above_hull_meV_per_atom": 21, "magnetic_order": "ferromagnetic"}, "notes_on_the_results": {"notes": ["The zone's boundary is listed only where a wave doubles the cell. The softest mode there has 95% of its kinetic energy on Fe, and moves the atoms mostly along c. Fe moves furthest.", "The forces are those of its calculated ferromagnetic order at 0 K."]}, "run_times": {"this_property": ["r²SCAN single point, 86 runs (spin-polarised): from 27 s (16 atoms, 384 k-points) to 20 min (64 atoms, 96 k-points) on 16 vCPUs, summing to 8.5 h.", "phonopy, phonon spectrum and thermal properties from given force constants (16 atoms): 3 s on 4 vCPUs (AMD EPYC).", "phonopy, phonon density of states from given force constants (16 atoms): 2 s on 4 vCPUs (AMD EPYC).", "phonopy, phonon dispersion from given force constants (16 atoms): 2 s on 4 vCPUs (AMD EPYC).", "Together these used 136 vCPU-hours."]}}